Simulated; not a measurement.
{"formula": "Ni6SiS2", "space_group": "I4mm", "property": "relaxed structure and formation energy", "method": {"name": "r²SCAN", "program": "dft", "known_error": "On magnetic metals in our tests, it missed measured formation enthalpies by 0.08 eV per atom and volumes by 2% on average. Its competing phases and elements may have used any of our builds. Put on one zero, their energies agreed within 0.13 meV per atom in nine of ten, but about one magnetic run in fifty ended in another state."}, "notes": ["A learned potential took the relaxation's first steps, and DFT finished it. No distortion of lower symmetry was looked for, except any that an order of spins or orbitals brings, so the crystal may be unstable against one.", "The hull is built from a list of measured and predicted phases of these elements, in the same method. Most of those were relaxed by a learned potential and then loosely by DFT, which in a few left the potential's cell as it was.", "In our tests the cohesive energies of 22 transition metals missed by 0.4 eV per atom on average, and a compound carries its elements' errors in proportion.", "The states at the Fermi level are averaged over about 0.1 eV.", "A label such as Ni1 counts that element's sites, in the structure's order.", "Our list of phases has no other structure of this formula, so none was compared."], "caution": "Some of these results are doubtful; see the notes after them.", "values": {"formation_energy_eV_per_atom": -0.395, "energy_above_hull_meV_per_atom": 39, "cohesive_energy_eV_per_atom": 4.67, "band_gap_eV": 0.0, "states_at_fermi_level_per_eV_per_atom": 0.48, "unenhanced_sommerfeld_coefficient_mJ_per_K2_per_mol_of_atoms": 1.12, "density_g_per_cm3": 6.87, "volume_Å3_per_atom": 11.94, "magnetic_order": "antiferromagnetic", "kind_of_order_is_decided_in_this_method": true, "net_moment_μB_per_formula_unit": 0.0, "dimensions_of_bonding": 3, "is_polar": true, "nearest_neighbours_Å": {"Ni–S": 2.12, "Ni–Si": 2.43, "Ni–Ni": 2.45}, "neighbours": {"Ni1": "8 Ni (4 at 2.45 and 4 at 2.46 Å) and 4 Si at 2.46 Å [cuboctahedron]", "Ni2": "5 S (1 at 2.12 and 4 at 2.51 Å) and 4 Ni at 2.62 Å", "Ni3": "2 S at 2.19 Å (105° apart), 6 Ni (2 at 2.45 and 4 at 2.46 Å) and 2 Si at 2.47 Å", "Ni4": "2 S at 2.28 Å, 2 Si at 2.43 Å and 8 Ni (6 at 2.46 and 2 at 2.62 Å)", "Si": "12 Ni (4 at 2.43, 4 at 2.46 and 4 at 2.47 Å) [cuboctahedron]", "S1": "5 Ni (1 at 2.12 and 4 at 2.19 Å)", "S2": "8 Ni (4 at 2.28 and 4 at 2.51 Å)"}, "shortest_distances_of_other_pairs_Å": {"Si–Si": 3.48}, "lowest_mixture_of_other_formulas": [{"formula": "Ni3S2", "space_group": "R32", "share_of_atoms": 0.556, "formation_energy_eV_per_atom": -0.432, "structure_is_from": "the Materials Project"}, {"formula": "Ni3Si", "space_group": "Pm-3m", "share_of_atoms": 0.444, "formation_energy_eV_per_atom": -0.437, "structure_is_from": "the Materials Project"}], "energy_above_that_mixture_meV_per_atom": 39}, "structure": {"cell": {"a": 3.484, "c": 17.706}, "sites": [["Ni", "2a", 0, 0, 0], ["Ni", "2a", 0, 0, 0.292], ["Ni", "4b", 0, 0.5, 0.0973], ["Ni", "4b", 0, 0.5, 0.4022], ["Si", "2a", 0, 0, 0.4981], ["S", "2a", 0, 0, 0.1723], ["S", "2a", 0, 0, 0.8188]], "relaxed_in": "r²SCAN", "before_relaxation": {"source": "a calculated one, made by putting other elements into a structure from the Materials Project or the Crystallography Open Database and relaxing it with the learned potential PET-OMat", "space_group": "I4mm", "cell": {"a": 3.502, "c": 17.85}, "sites": [["Ni", "2a", 0, 0, 0], ["Ni", "2a", 0, 0, 0.2927], ["Ni", "4b", 0, 0.5, 0.0983], ["Ni", "4b", 0, 0.5, 0.4016], ["Si", "2a", 0, 0, 0.4991], ["S", "2a", 0, 0, 0.1731], ["S", "2a", 0, 0, 0.8181]]}}, "notes_on_the_results": {"notes": ["Through its 5 S, Ni2 shares edges with 8 Ni, and corners with 16 Ni (Ni–S–Ni 127 to 158°). Through its 2 S, Ni3 shares corners with 8 Ni (Ni–S–Ni 68 to 127°). Through its 2 S, Ni4 shares edges with 2 Ni, and corners with 10 Ni (Ni–S–Ni 65 to 131°). That count leaves out Si.", "The formation energy is relative to ferromagnetic fcc Ni, diamond Si and orthorhombic S₈.", "Only some starts reach its moments, and DFT often gives such a metal moments that the real one lacks, so this one's may not be real."]}, "run_times": {"relaxation_and_ground_state": ["r²SCAN single point, 9 runs (9 atoms): from 10 s (100 k-points, spin-polarised) to 44 s (512 k-points, spin-polarised, light settings) on 4 vCPUs (AMD EPYC), summing to 3.7 min.", "r²SCAN single point, 4 runs (18 atoms, spin-polarised): from 23 s (256 k-points, light settings) to 1.7 min (400 k-points) on 16 vCPUs (AMD EPYC), summing to 3.7 min.", "r²SCAN relaxation, 2 runs (9 atoms, 512 k-points, spin-polarised, 6 steps): 18 to 21 s each on 16 vCPUs (AMD EPYC).", "r²SCAN single point with band energies (18 atoms, 400 k-points, bands at 325 k-points, spin-polarised): 2.0 min on 16 vCPUs (AMD EPYC).", "Together these used 2.0 vCPU-hours."]}}